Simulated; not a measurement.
{"material": "amorphous Si₅₁C₂₁N₁₅H₁₃ at 2.253 g/cm³", "family": "covalent amorphous films", "design": {"base": "Si", "second": "C", "second_percent": 21, "third": "N", "third_percent": 15, "fourth": "H", "fourth_percent": 13, "packing": 89}, "nominal_atomic_percent": {"C": 21.0, "H": 13.0, "N": 15.0, "Si": 51.0}, "method": "One cell of this glass, which learned potentials quenched from the melt and DFT then relaxed. One cell's values scatter about the glass's. Springs hindered gas molecules from forming while it was hot, and where there is Si they also hinder any O from bonding to C or H. The density is an input. So fast a quench leaves far more dangling bonds than a real film has, and the composition may really crystallise or unmix. VASP then calculated the cells in r²SCAN+rVV10 at one k-point, without spin. A cell counts as relaxed if no force is over 0.15 eV/Å. A learned potential proposes how the ions follow a strain or a field, and directions in which it slides are pinned. That can leave one cell's modulus a fifth too high. The moduli are Voigt's averages, an upper bound. Neighbours are counted within 0.4 Å of the sum of their covalent radii but not across four-membered rings, and their means are over the atoms other than hydrogen. The mean bond length averages each kind of bond's median, and leaves out bonds to hydrogen. The formation energy is from the elements' crystals and molecules, whose runs had their own cutoff and k-meshes, with no correction. The electrons' responses are plain r²SCAN's. The spectrum is of independent electrons on a finer mesh, with the empty bands raised by HSE06's shift. The index is at 633 nm, from ε∞ in a finite field, with that spectrum's dispersion. A defect's absorption can pull a cell's index below √ε∞.", "check_against_measurements": {"summary": "Against measurements on deposited films, at their measured densities, this method's mean error, and its root-mean-square error in a change, were: Young's modulus 15% high and 31% (9 cases, and 4 with no value); index 31% high and 76% (10 cases, and 7 with no value); dielectric constant κ 4% low and 23% (13 cases, and 1 with no value). Over amorphous materials of all sorts, they were 1% high and 2% for 50 bond lengths, and 1% high and 13% for 53 coordination numbers. The index did no better than predicting no change. No formation energy or thermal conductivity was compared.", "properties": {"Young's modulus": {"bar": "missed, with an error in a change of 31%, against a bar of 22% and 143% for predicting no change", "least_change_taken_as_resolved": "37%"}, "dielectric constant κ": {"bar": "missed, with an error in a change of 23%, against a bar of 15% and 40% for predicting no change", "least_change_taken_as_resolved": "27%"}, "mean bond length": {"bar": "missed, with an error in a change of 2.7% among films, against a bar of 2% and 22% for predicting no change", "least_change_taken_as_resolved": "4%"}, "mean coordination number": {"bar": "missed, with an error in a change of 13% (15% among films), against a bar of 10% and 69% for predicting no change", "least_change_taken_as_resolved": "17%"}}, "failed": {"refractive index": "an error in a change of 76%, against a bar of 3.5% and 18% for predicting no change"}}, "atoms_in_the_cell": {"C": 23, "H": 14, "N": 16, "Si": 56}, "density_g_per_cm3": 2.253, "youngs_modulus_gpa": 138.589, "mean_coordination": 3.653, "mean_bond_length_angstrom": 1.953, "formation_energy_ev_per_atom": -0.059, "pressure_gpa": -3.117, "bulk_modulus_gpa": 78.155, "shear_modulus_gpa": 57.532, "hse06_gap_between_levels_at_gamma_ev": 0.527, "failures": ["It gave no response to a field. Its Born charges missed their sum rule by over 0.1 e an atom, as a stalled run's can, and it is left out."], "structure_from_the_learned_potential": {"cubic_cell_side_angstrom": 11.544, "positions_angstrom": {"C": [[11.506, 10.886, 5.556], [0.197, 11.454, 10.966], [1.088, 8.628, 0.917], [1.791, 6.884, 3.582], [4.014, 8.787, 2.725], [4.743, 2.855, 9.574], [2.374, 9.733, 5.047], [2.455, 3.267, 7.586], [1.242, 9.842, 8.351], [4.542, 0.078, 1.613], [7.35, 4.98, 2.897], [1.485, 10.802, 2.316], [0.17, 2.455, 5.39], [11.077, 3.801, 8.647], [0.158, 1.198, 8.206], [11.137, 8.722, 3.65], [1.945, 4.795, 1.109], [2.837, 4.057, 4.386], [0.606, 7.809, 6.29], [4.393, 5.739, 2.849], [3.476, 6.77, 5.625], [5.179, 2.801, 3.011], [6.354, 7.423, 1.255]], "H": [[8.935, 11.396, 6.407], [6.86, 7.28, 4.009], [7.207, 0.242, 5.066], [5.366, 7.103, 7.73], [8.387, 10.039, 8.243], [7.032, 4.115, 10.399], [4.098, 7.491, 11.193], [9.995, 6.583, 4.984], [3.282, 10.053, 0.381], [5.045, 2.465, 5.747], [8.554, 7.614, 8.34], [2.419, 9.561, 10.53], [9.123, 10.222, 10.444], [4.618, 11.216, 5.736]], "N": [[2.472, 2.163, 1.851], [3.656, 6.998, 0.424], [10.173, 10.14, 1.372], [8.512, 8.224, 2.331], [4.926, 4.411, 0.486], [8.903, 10.493, 3.932], [7.238, 0.779, 2.448], [6.523, 2.198, 0.513], [11.309, 2.675, 0.668], [1.88, 2.645, 10.488], [2.33, 0.634, 6.525], [9.506, 8.901, 6.193], [0.734, 5.119, 6.056], [9.088, 0.855, 0.326], [3.161, 0.955, 3.946], [3.161, 5.343, 9.874]], "Si": [[7.309, 11.122, 3.659], [0.829, 10.181, 3.999], [5.862, 3.401, 10.971], [10.018, 2.916, 4.834], [5.484, 1.524, 8.408], [3.281, 1.661, 10.096], [10.941, 4.993, 7.328], [8.071, 1.809, 1.3], [0.554, 0.953, 6.35], [2.554, 5.309, 2.888], [2.926, 9.382, 9.156], [10.191, 2.207, 8.881], [4.683, 7.263, 1.805], [1.125, 9.591, 6.476], [3.223, 11.405, 5.268], [10.61, 1.392, 11.169], [10.615, 7.897, 5.286], [9.677, 10.495, 5.509], [3.463, 5.324, 0.04], [5.533, 4.462, 2.156], [1.082, 2.873, 8.853], [4.346, 5.392, 4.685], [6.053, 2.785, 4.698], [2.782, 0.526, 2.317], [2.576, 9.387, 1.636], [3.363, 2.594, 3.398], [0.652, 11.353, 9.26], [11.294, 8.801, 9.185], [3.227, 1.555, 7.664], [8.037, 1.771, 5.495], [0.834, 7.616, 10.93], [9.232, 8.867, 7.922], [2.461, 6.83, 9.137], [0.316, 5.809, 0.819], [5.391, 10.11, 2.475], [6.836, 4.932, 4.805], [8.901, 10.632, 0.302], [5.271, 10.552, 9.37], [9.658, 9.37, 2.813], [4.068, 6.45, 7.371], [7.215, 9.009, 1.296], [1.519, 2.992, 0.646], [8.812, 3.728, 2.592], [3.75, 4.286, 8.58], [0.499, 7.567, 2.446], [7.913, 2.38, 7.725], [3.129, 8.18, 4.301], [4.237, 11.397, 11.304], [1.565, 6.507, 5.43], [5.726, 1.46, 1.884], [1.545, 3.635, 5.773], [0.273, 10.352, 0.884], [0.336, 6.985, 7.943], [8.671, 4.373, 6.372], [7.391, 6.908, 2.637], [10.344, 4.101, 0.926]]}}, "structure_relaxed_by_dft": {"cubic_cell_side_angstrom": 11.544, "positions_angstrom": {"C": [[11.497, 10.892, 5.551], [0.219, 11.46, 10.969], [1.118, 8.632, 0.9], [1.802, 6.902, 3.585], [4.026, 8.795, 2.704], [4.756, 2.851, 9.571], [2.371, 9.742, 5.026], [2.449, 3.262, 7.593], [1.262, 9.831, 8.346], [4.525, 0.075, 1.614], [7.336, 5.002, 2.894], [1.479, 10.808, 2.319], [0.189, 2.464, 5.405], [11.06, 3.819, 8.702], [0.153, 1.189, 8.195], [11.134, 8.735, 3.646], [1.931, 4.814, 1.131], [2.87, 4.081, 4.412], [0.592, 7.816, 6.283], [4.398, 5.763, 2.844], [3.469, 6.806, 5.647], [5.187, 2.815, 3.012], [6.365, 7.416, 1.198]], "H": [[8.911, 11.393, 6.428], [6.809, 7.304, 3.985], [7.125, 0.194, 5.103], [5.356, 7.166, 7.749], [8.362, 10.079, 8.22], [7.043, 4.117, 10.432], [4.148, 7.433, 11.145], [9.963, 6.598, 4.941], [3.267, 10.061, 0.351], [5.119, 2.38, 5.734], [8.536, 7.65, 8.368], [2.485, 9.47, 10.52], [9.136, 10.262, 10.425], [4.629, 11.17, 5.766]], "N": [[2.464, 2.18, 1.87], [3.665, 6.992, 0.387], [10.171, 10.149, 1.368], [8.509, 8.229, 2.307], [4.902, 4.386, 0.494], [8.877, 10.484, 3.938], [7.219, 0.778, 2.462], [6.504, 2.163, 0.498], [11.309, 2.689, 0.656], [1.878, 2.64, 10.487], [2.339, 0.625, 6.528], [9.502, 8.909, 6.204], [0.739, 5.128, 6.062], [9.095, 0.867, 0.349], [3.182, 0.962, 3.96], [3.143, 5.318, 9.889]], "Si": [[7.274, 11.113, 3.677], [0.817, 10.195, 3.999], [5.859, 3.395, 10.979], [10.043, 2.888, 4.83], [5.506, 1.493, 8.412], [3.289, 1.676, 10.106], [10.922, 4.976, 7.327], [8.048, 1.799, 1.306], [0.564, 0.944, 6.348], [2.573, 5.328, 2.893], [2.955, 9.381, 9.127], [10.189, 2.198, 8.882], [4.695, 7.273, 1.774], [1.124, 9.592, 6.46], [3.243, 11.398, 5.275], [10.605, 1.384, 11.16], [10.598, 7.902, 5.279], [9.658, 10.508, 5.516], [3.451, 5.31, 0.057], [5.53, 4.472, 2.162], [1.069, 2.883, 8.855], [4.368, 5.433, 4.695], [6.102, 2.776, 4.677], [2.774, 0.543, 2.337], [2.58, 9.404, 1.642], [3.383, 2.614, 3.421], [0.637, 11.341, 9.251], [11.277, 8.8, 9.158], [3.241, 1.539, 7.671], [8.062, 1.747, 5.457], [0.86, 7.637, 10.902], [9.214, 8.899, 7.932], [2.372, 6.747, 9.151], [0.328, 5.847, 0.803], [5.419, 10.117, 2.481], [6.818, 4.94, 4.837], [8.895, 10.636, 0.293], [5.349, 10.468, 9.405], [9.647, 9.374, 2.81], [4.068, 6.506, 7.382], [7.221, 9.016, 1.275], [1.53, 3.008, 0.65], [8.764, 3.736, 2.56], [3.728, 4.271, 8.598], [0.497, 7.576, 2.452], [7.928, 2.329, 7.706], [3.126, 8.19, 4.285], [4.251, 11.387, 11.32], [1.557, 6.521, 5.428], [5.7, 1.46, 1.893], [1.575, 3.652, 5.8], [0.276, 10.356, 0.895], [0.279, 6.98, 7.925], [8.677, 4.331, 6.36], [7.375, 6.922, 2.615], [10.394, 4.109, 1.003]]}}, "run_times": ["melt and quenches on learned NEPs in LAMMPS, and an anneal on PET-MAD-S 1.6, 6 runs (108 to 112 atoms): 2,843 to 5,708 s each on 4 vCPUs (AMD EPYC, Intel Xeon).", "r²SCAN+rVV10 relaxation in VASP, 6 runs (108 to 112 atoms): 394 to 2,591 s each on 16 vCPUs (AMD EPYC, Intel Xeon).", "r²SCAN response to a field in VASP, 3 runs (108 to 112 atoms): 1,970 to 2,398 s each on 16 vCPUs (AMD EPYC).", "r²SCAN response to a field in VASP (again, by damped steps, as the Born charges had missed their sum rule) (108 atoms): 5,261 s on 16 vCPUs (AMD EPYC).", "r²SCAN+rVV10 force constants in VASP, 2 runs (108 to 112 atoms): 778 to 1,195 s each on 16 vCPUs (AMD EPYC).", "r²SCAN+rVV10 elastic constants in VASP, 6 runs (108 to 112 atoms): 825 to 1,753 s each on 16 vCPUs (AMD EPYC).", "HSE06 levels in VASP, 4 runs (108 to 112 atoms): 98 to 268 s each on 16 vCPUs (AMD EPYC, Intel Xeon).", "r²SCAN optical spectrum in VASP, 4 runs (108 to 112 atoms): 414 to 790 s each on 16 vCPUs (AMD EPYC).", "r²SCAN response to a field in VASP (again, by damped steps, as the Born charges had missed their sum rule), with no result: 11,331 s on 16 vCPUs (AMD EPYC).", "r²SCAN response to a field in VASP, with no result: 69 s on 16 vCPUs (AMD EPYC)."]}